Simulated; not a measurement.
{"formula": "Cs3NdAc2Se6", "space_group": "C2/m", "property": "effective masses", "method": {"name": "r²SCAN+rVV10 without spin–orbit coupling or phonons, as the bare bands' conductivity masses, averaged over each edge's carriers at 300 K", "program": "Our DFT code and BoltzTraP2 26.3.1", "known_error": "We have no test with 4f electrons in the core, and in our tests against HSE06 with spin–orbit coupling, r²SCAN's mean masses were 8% off for the electrons of 12 semiconductors and 13% off for the holes of nine, which were mostly too light."}, "notes": ["A carrier's mass is the harmonic mean over directions.", "The distance to the next band is the least at one k-point, among the states within 0.1 eV of the edge.", "Spin–orbit coupling on its heavy atoms can change the masses markedly.", "Real 4f levels, which are left out, can lie within the gap, and then take the place of a band edge.", "Coordinates of k are in the reciprocal axes of the conventional cell.", "The remaining notes are on the crystal's structure and ground state.", "Nd is calculated as trivalent, with its 4f electrons held in the core, so their moment and levels are left out. Its PAW file is pslibrary's, regenerated with an added f projector that was set by agreement with VASP.", "The gap in r²SCAN+rVV10 is usually too narrow, but the 4f levels that are left out, above all Pr's and Tb's, can really lie inside a wide gap, and make the real one narrower still.", "With spin–orbit coupling a gap in r²SCAN+rVV10 is usually too narrow, so it needn't be nearer the real one than the gap without.", "The ground state's values with spin–orbit coupling are our DFT code's without it, plus the changes that VASP finds in r²SCAN, since our DFT code can't add it with our PAW files that hold 4f electrons in the core."], "caution": "The crystal's structure or ground state is in some doubt; see the notes after the results.", "values": {"electron_mass_mₑ": 0.52, "electron_masses_by_direction_mₑ": {"along b": 0.48, "at 7° from a": 0.5, "at 7° from the normal to the ab plane": 0.6}, "electron_density_of_states_mass_mₑ": 1.2, "effective_density_of_conduction_states_at_300_K_per_cm3": 3.2e+19, "conduction_bottom_at": "zone-boundary point k = (0, 1, 0)", "distance_to_the_next_conduction_band_eV": 0.35, "hole_mass_mₑ": 1.2, "hole_masses_by_direction_mₑ": {"along a": 0.95, "along b": 0.96, "normal to the ab plane": 3.1}, "hole_density_of_states_mass_mₑ": 2.3, "effective_density_of_valence_states_at_300_K_per_cm3": 8.7e+19, "valence_top_at": "Γ", "distance_to_the_next_valence_band_eV": 0.0}, "structure": {"cell": {"a": 7.821, "b": 13.545, "c": 8.745, "beta": 107.35}, "sites": [["Cs", "2a", 0, 0, 0], ["Cs", "4g", 0, 0.3316, 0], ["Nd", "2d", 0, 0.5, 0.5], ["Ac", "4h", 0, 0.1665, 0.5], ["Se", "4i", 0.244, 0, 0.6971], ["Se", "8j", 0.2263, 0.3391, 0.6962]], "relaxed_in": "r²SCAN+rVV10", "starting_structure": "a calculated one from the Alexandria database"}, "ground_state": {"method": "r²SCAN+rVV10", "program": "our DFT code", "energy_above_hull_meV_per_atom": 5, "magnetic_order_without_4f_moments": "none"}, "notes_on_the_results": {"notes": ["Two bands meet at the valence top, to within 5 meV.", "The remaining notes are on the crystal's structure and ground state.", "The ground state's band edges weren't searched for again with spin–orbit coupling, so its gap with that may be too wide."]}, "run_times": {"this_property": ["Our DFT code, r²SCAN+rVV10 single point with band energies, 6 runs (12 atoms, 3×3×3 k-mesh): from 11 s (bands at 42 k-points) to 70 s (bands at 320 k-points) on 16 vCPUs, summing to 4.0 min.", "BoltzTraP2, band interpolation and Boltzmann transport (12 atoms, 9 bands, 800 irreducible k-points): 20 s on 4 vCPUs (AMD EPYC).", "Together these used 65 vCPU-minutes."]}}